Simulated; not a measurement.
{"formula": "SrC2", "space_group": "C2/c", "property": "electronic permittivity and Born charges", "method": {"name": "HSE06 perturbation theory, with the ions held, on the structure from r²SCAN", "program": "dft", "known_error": "In our tests of HSE06 on 19 crystals without moments, the electronic permittivity was typically 2% from the measured one, and at worst 35% too low."}, "notes": ["The indices and the reflectance, at normal incidence, hold well below the gap and above the vibrations, and the polarisability is by Clausius and Mossotti's relation. A single permittivity is a mean over directions, and the single index and the reflectance follow from the mean electronic permittivity. The principal indices are listed lowest first, and the birefringence is their spread.", "Tensors have x along a and y in the plane of a and b, and a Born tensor is that of the atom at its site's listed position, with a row for each direction of the field.", "The structure's stability wasn't tested in HSE06.", "The remaining notes are on the crystal's structure and ground state.", "The gap in r²SCAN is typically 20 to 30% too narrow, by our tests."], "values": {"electronic_permittivity": 3.28, "refractive_index": 1.81, "principal_refractive_indices": [1.758, 1.831, 1.84], "birefringence": 0.082, "reflectance_below_the_gap": 0.083, "electronic_polarisability_Å3_per_formula_unit": 5.95, "electronic_permittivity_tensor": [[3.09, 0, 0.02], [0, 3.39, 0], [0.02, 0, 3.35]], "born_charges_e": [{"site": "Sr", "mean": 2.32, "tensor": [[2.33, 0, 0.02], [0, 2.3, 0], [-0.05, 0, 2.32]]}, {"site": "C", "mean": -1.16, "tensor": [[-1.16, 0, -0.01], [-0.04, -1.15, -0.1], [0.02, -0.01, -1.16]]}]}, "structure": {"cell": {"a": 7.04, "b": 4.455, "c": 7.717, "beta": 107.29}, "sites": [["Sr", "4e", 0, 0.1796, 0.25], ["C", "8f", 0.2218, 0.3543, 0.9439]], "relaxed_in": "r²SCAN", "starting_structure": "a calculated one from the Materials Project"}, "ground_state": {"method": "r²SCAN", "program": "dft", "energy_above_hull_meV_per_atom": 0, "magnetic_order": "none"}, "run_times": {"this_property": ["HSE06 single point (6 atoms, 42 k-points): 21 s on 16 vCPUs (AMD EPYC).", "HSE06 DFPT permittivity and Born charges with their ground state (6 atoms, 42 k-points, 192-point k-mesh for the field's response in a reduced basis, 3×3×3 k-mesh for the exact exchange in that response): 14 min on 32 vCPUs (AMD EPYC).", "Together these used 7.7 vCPU-hours."]}}